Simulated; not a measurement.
{"material": "amorphous Si₉₁Zr₉ oxynitride with 50% N", "nominal_atomic_percent": {"N": 30.77, "O": 30.77, "Si": 35.0, "Zr": 3.46}, "how_its_cells_were_made": "The learned potential PET-MAD-S 1.6 cooled 6 melts of about 101 atoms (starting temperature 3600 to 4100 K) at 79 to 91 K/ps, with its pressure corrected to DFT's, to 45% of their starting temperature, and then to 300 K in a few ps. VASP, in r²SCAN+rVV10 without spin, then relaxed each glass's atoms and volume at 0 K. Springs kept the hot anions from pairing. So fast a quench leaves more disorder than a real glass has, and the composition may really crystallise or unmix.", "cell": "Number 3 of 6. One cell's values scatter about the glass's.", "atoms_in_the_cell": {"N": 30, "O": 29, "Si": 34, "Zr": 3}, "structure": {"method": "A learned potential's quench, last relaxed in r²SCAN+rVV10 by our DFT code.", "cubic_cell_side_angstrom": 10.534, "positions_angstrom": {"N": [[0.57, 3.27, 9.46], [2.4, 0.38, 2.74], [8.61, 5.23, 9.32], [7.46, 10.03, 2.09], [0.39, 0.1, 9.49], [0.21, 5.92, 0.33], [4.67, 5.76, 2.29], [9.95, 10.28, 3.28], [1.64, 8.19, 8.93], [0.16, 9.19, 6.99], [9.26, 3.71, 1.12], [1.64, 0.58, 5.04], [2.49, 0.02, 7.54], [8.3, 10.03, 8.18], [4.63, 3.4, 0.78], [7.05, 0.67, 5.32], [1.96, 6.13, 2.83], [9.85, 7.08, 2.64], [8.07, 2.04, 2.92], [7.03, 7.48, 8.7], [4.78, 5.82, 7.95], [5.62, 0.06, 7.23], [4.34, 1.5, 4.78], [6.88, 1.92, 0.54], [4.26, 9.6, 4.87], [8.63, 7.89, 0.02], [9.78, 6.56, 6.89], [9.65, 4.11, 7.1], [10.32, 1.25, 7.1], [2.92, 5.74, 0.22]], "O": [[0.37, 2.31, 3.39], [2.8, 9.76, 0.18], [1.53, 5.15, 7.42], [7.01, 4.35, 2.26], [8.59, 8.39, 5.26], [4.4, 8.23, 9.13], [4.68, 3.45, 6.55], [1.9, 2.66, 6.95], [5.58, 7.77, 6.31], [4.78, 0.32, 1.48], [2.89, 7.98, 6.69], [7.84, 2.0, 7.55], [6.49, 9.82, 10.17], [0.62, 7.73, 4.88], [4.72, 1.29, 9.61], [2.36, 1.62, 0.27], [1.35, 3.89, 1.61], [5.88, 3.5, 8.9], [6.27, 3.26, 4.56], [3.69, 4.22, 4.23], [0.41, 5.23, 4.78], [0.59, 8.6, 0.88], [3.26, 3.85, 8.74], [10.5, 1.56, 1.06], [3.81, 6.82, 4.64], [7.2, 5.62, 6.91], [6.95, 6.97, 3.08], [8.83, 2.64, 5.24], [6.55, 6.13, 0.53]], "Si": [[9.21, 2.51, 6.8], [1.79, 8.98, 7.44], [7.48, 2.17, 4.53], [4.71, 4.15, 7.99], [7.68, 6.54, 9.97], [10.04, 7.39, 0.93], [0.55, 6.55, 3.74], [7.71, 3.05, 1.6], [1.48, 1.12, 6.64], [8.66, 5.43, 7.59], [9.98, 10.39, 8.02], [8.66, 0.51, 2.63], [3.15, 0.49, 1.21], [0.07, 2.96, 1.95], [4.14, 8.06, 5.59], [4.18, 4.9, 0.92], [1.31, 9.28, 10.15], [6.38, 0.27, 0.99], [0.83, 1.65, 10.21], [1.75, 3.69, 8.19], [0.81, 0.71, 3.55], [3.51, 5.71, 3.54], [5.51, 2.58, 10.2], [1.6, 5.48, 1.24], [4.69, 3.16, 4.97], [7.25, 0.52, 7.14], [0.2, 5.24, 6.39], [6.36, 5.82, 2.15], [7.66, 8.93, 9.39], [9.91, 4.5, 10.24], [5.35, 0.29, 5.54], [6.1, 6.73, 7.45], [9.97, 8.01, 6.02], [3.18, 0.34, 4.29]], "Zr": [[3.17, 6.75, 8.92], [4.23, 10.18, 8.71], [8.34, 8.35, 3.32]]}}, "density": {"method": "The volume that VASP's r²SCAN+rVV10 gave after the learned potential's quench.", "known_error": "It was 4% from the measured density (root mean square) in 45 oxide glasses and dense films.", "g_per_cm3": 3.0}, "thermal_conductivity": {"method": "Calculated by the harmonic theory of Allen and Feldman, in r²SCAN+rVV10 without spin, by our plane-wave PAW DFT code. That relaxed the cell's atoms again at its volume, to 0.003 eV/Å, and found its force constants by perturbation theory, at 500 eV and Γ. They were interpolated to 4×4×4 wavevectors, with the long-ranged forces of the Born charges. A mode's diffusivity sums its couplings to the others by the heat flux, and we gave that sum's delta function a Gaussian's standard deviation of 1.7 meV, which is four spacings of the lower half of the modes. The modes have Bose–Einstein statistics, and the structure is frozen at every temperature. Anharmonicity, the long free paths of sound waves, any electrons' heat and a film's interfaces are left out.", "known_error": "It usually reads low, and it failed its check on films. For about 55 bulk oxide glasses at room temperature, it gave a median 0.8 of the measured value, and 0.65 to 1.1 for eight in ten. About a quarter of those were measured as diffusivities, which we multiplied by our own heat capacities. For 19 oxide and nitride films the median was 0.8 too, but that range was 0.5 to 1.6, and it predicted the changes between one laboratory's films no better than assuming none. In–Zn and In–Ga–Zn oxides read 0.45 to 0.75, and no oxide of Hf or Zr could be checked. Other temperatures are nearly unchecked, and the cold values can be much lower still, as Si₃N₄'s was at 100 K.", "at_300_k_w_per_m_k": 1.1, "along_x_y_and_z_at_300_k_w_per_m_k": [1.18, 1.06, 1.06], "by_temperature_w_per_m_k": {"100 K": 0.451, "150 K": 0.687, "200 K": 0.865, "250 K": 0.999, "300 K": 1.1, "400 K": 1.24, "500 K": 1.33, "600 K": 1.38}}, "dielectric_response": {"method": "Perturbation theory in r²SCAN+rVV10 by our DFT code, on a shifted 2×2×2 mesh, with the ions' part from the harmonic modes at Γ. One soft mode can dominate that part in a cell.", "known_error": "These weren't themselves checked against measurements. In 356 oxide cells both constants were a median 2% above those of a method in VASP, whose static constant erred by about 25% against measured oxides. That one was 1.6 to 1.8 times too high for five of nine films with much La or Zr, and only 0.4 to 0.6 of the four highest measured constants, those of Nb₂O₅, SrTa₂O₆, LaLuO₃ and a bismuth borate.", "electronic_dielectric_constant": 3.37, "static_dielectric_constant": 7.4, "mean_born_charges_e": {"N": -2.3, "O": -1.95, "Si": 3.28, "Zr": 4.63}}, "run_times": ["r²SCAN+rVV10 relaxation, perturbation theory with a field and Allen–Feldman sums in our DFT code (96 atoms): 326 s on 16 vCPUs (AMD EPYC)."]}